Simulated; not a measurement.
{"formula": "RbCoF3", "space_group": "Pm-3m", "property": "electric field gradients and quadrupole couplings", "method": {"name": "r²SCAN+U (U = 2.3 eV on Co)", "program": "dft", "known_error": "In our tests on 74 crystals, none a known magnet or with a U, 83 quadrupole couplings lay typically 10% from the measured ones, but small ones can be far off, and in four salts with nearly degenerate d orbitals Fe's Mössbauer splittings were mostly 1.6 to 3 times too large."}, "notes": ["The gradients are for atoms at rest. Vzz is the tensor's principal value of largest size. A coupling is the size of eQVzz/h, for the isotope's tabulated quadrupole moment Q (Stone, IAEA, INDC(NDS)-0833, 2021).", "The gradients are those of the magnetic state, whose order, uneven filling of the orbitals or slight distortion can give a site a gradient or an asymmetry that the structure's symmetry forbids. Where it makes a site's atoms differ, the largest is given. An NQR line leaves out the hyperfine field of that order, which would split it.", "The remaining notes are on the crystal's structure and ground state.", "In our tests on five chlorides and bromides, the gap in r²SCAN with a U was up to 1.5 eV too narrow. We have tested no fluoride, whose gap may be several eV too narrow.", "r²SCAN+U can choose the wrong magnetic order, or give one to a crystal that really has none."], "caution": "The crystal's structure or ground state is in some doubt; see the notes after the results.", "structure": {"cell": {"a": 4.123}, "sites": [["Rb", "1a", 0, 0, 0], ["Co", "1b", 0.5, 0.5, 0.5], ["F", "3c", 0, 0.5, 0.5]], "relaxed_in": "r²SCAN+U (U = 2.3 eV on Co)", "starting_structure": "a calculated one from the Materials Cloud three-dimensional crystals database, as copied in the data set Massive Atomic Diversity"}, "values": {"sites": {"Rb": {"Vzz_1e21_V_per_m2": 0.21, "asymmetry": 0.0, "isotope": "87Rb", "quadrupole_coupling_size_MHz": 0.674, "highest_NQR_line_MHz": 0.337}, "Co": {"Vzz_1e21_V_per_m2": 9.28, "asymmetry": 0.0, "isotope": "59Co", "quadrupole_coupling_size_MHz": 94.3, "highest_NQR_line_MHz": 20.2}, "F": {"Vzz_1e21_V_per_m2": 9.57, "asymmetry": 0.15, "Vzz_axis": "along ⟨100⟩ (towards a neighbouring Co)"}}}, "ground_state": {"method": "r²SCAN+U", "program": "dft", "energy_above_hull_meV_per_atom": 0, "magnetic_order": "antiferromagnetic"}, "notes_on_the_results": {"notes": ["Among the atoms of F, Vzz lies along 3 different directions.", "By Löwdin's projections, F's p orbital along the axis of Vzz holds 1.85 electrons, and the two across it 1.96 each on average. These counts move charge from anions to cations, so they compare only between sites with like neighbours, and to about 0.03 electron. In our tests an imbalance of under 0.2 electron followed the gradient poorly.", "The remaining notes are on the crystal's structure and ground state.", "The electrons with a U may settle in several states, and this is the lowest that a search found in this cell."]}, "run_times": {"this_property": ["r²SCAN+U single point with electric field gradients (10 atoms, 7×7×7 k-mesh, spin-polarised): 25 s on 4 vCPUs (AMD EPYC).", "r²SCAN+U single point (10 atoms, 7×7×7 k-mesh, spin-polarised): 26 s on 4 vCPUs (AMD EPYC).", "Together these used 3.4 vCPU-minutes."]}}